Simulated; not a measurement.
{"material": "amorphous Hf₅₂Y₄₈ oxynitride with 43% N", "family": "amorphous high-κ oxides", "design": {"base": "Hf", "second": "Y", "second_percent": 48, "third": null, "third_percent": 0, "fourth": null, "fourth_percent": 0, "nitrogen": 43}, "nominal_atomic_percent": {"Hf": 21.24, "N": 25.44, "O": 33.72, "Y": 19.6}, "method": "One cell of this glass, which learned potentials quenched from the melt and DFT then relaxed. One cell's values scatter about the glass's. Springs kept the hot anions from pairing. So fast a quench leaves more disorder than a real glass has, and the composition may really crystallise or unmix. VASP then calculated the cells in r²SCAN+rVV10 at one k-point, without spin. A cell counts as relaxed if no force is over 0.15 eV/Å. A learned potential proposes how the ions follow a strain or a field, and directions in which it slides are pinned. That can leave one cell's modulus a fifth too high. The moduli are Voigt's averages, an upper bound. Neighbours are counted within 1.32 times the cation's usual distance to its three nearest anions, and their means are over the cations. The mean bond length averages each kind of bond's median. The formation energy is from the elements' crystals and molecules, whose runs had their own cutoff and k-meshes, with no correction. The electrons' responses are plain r²SCAN's. The spectrum is of independent electrons on a finer mesh, with the empty bands raised by HSE06's shift. Tauc's line is fitted where α is 30,000 to 200,000 per cm, and no gap is given where it ends well below the cells' lowest transitions. The index is at 633 nm, from ε∞ in a finite field, with that spectrum's dispersion.", "check_against_measurements": {"summary": "Against measurements on dense films and bulk glasses of oxides and oxynitrides, this method's mean error, and its root-mean-square error in a change, were: density 1% low and 5% (45 cases); Young's modulus 18% low and 21% (29 cases); index 1% high and 3% (34 cases); dielectric constant κ 3% low and 37% (76 cases); Tauc gap 13% low and 23% (31 cases, and 1 with no value). Over amorphous materials of all sorts, they were 1% high and 2% for 50 bond lengths, and 1% high and 13% for 53 coordination numbers. No formation energy or thermal conductivity was compared.", "properties": {"density": {"bar": "met", "least_change_taken_as_resolved": "12%"}, "Young's modulus": {"bar": "missed, with an error in a change of 21% (23% among films), against a bar of 11% and 64% for predicting no change", "least_change_taken_as_resolved": "26%"}, "refractive index": {"bar": "missed, with an error in a change of 4.1% among films, against a bar of 3.5% and 19% for predicting no change", "least_change_taken_as_resolved": "7%"}, "dielectric constant κ": {"bar": "missed, with an error in a change of 37% (45% among films), against a bar of 15% and 90% for predicting no change", "least_change_taken_as_resolved": "57%"}, "Tauc gap": {"bar": "missed, with an error in a change of 23%, against a bar of 9% and 39% for predicting no change", "least_change_taken_as_resolved": "26%"}, "mean bond length": {"bar": "missed, with an error in a change of 2.7% among films, against a bar of 2% and 22% for predicting no change", "least_change_taken_as_resolved": "4%"}, "mean coordination number": {"bar": "missed, with an error in a change of 13% (15% among films), against a bar of 10% and 69% for predicting no change", "least_change_taken_as_resolved": "17%"}}}, "atoms_in_the_cell": {"Hf": 21, "N": 25, "O": 33, "Y": 19}, "density_g_per_cm3": 7.509, "youngs_modulus_gpa": 132.676, "mean_coordination": 5.725, "mean_bond_length_angstrom": 2.223, "formation_energy_ev_per_atom": -2.877, "static_dielectric_constant": 20.097, "refractive_index": 2.322, "tauc_gap_ev": 3.439, "bulk_modulus_gpa": 126.073, "shear_modulus_gpa": 50.081, "electronic_dielectric_constant": 5.081, "hse06_gap_between_levels_at_gamma_ev": 3.375, "failures": [], "structure_from_the_learned_potential": {"cubic_cell_side_angstrom": 11.171, "positions_angstrom": {"Hf": [[7.246, 6.586, 8.909], [5.829, 2.005, 9.833], [7.297, 7.901, 5.313], [0.237, 8.448, 4.962], [4.301, 7.453, 6.85], [1.059, 6.211, 9.97], [9.166, 9.411, 2.557], [0.754, 9.176, 11.09], [9.939, 2.993, 5.807], [1.934, 5.476, 6.852], [7.941, 0.904, 7.98], [6.769, 4.472, 0.477], [4.265, 5.319, 9.097], [3.206, 10.971, 8.866], [3.793, 6.98, 0.548], [8.702, 7.788, 0.157], [1.462, 8.609, 8.007], [3.606, 3.805, 0.92], [2.415, 8.855, 2.73], [4.802, 2.172, 3.817], [2.036, 3.163, 9.272]], "N": [[1.444, 10.342, 9.516], [11.166, 7.927, 9.39], [2.007, 9.585, 4.583], [3.218, 4.101, 7.787], [10.054, 9.582, 0.543], [7.637, 9.273, 3.904], [5.676, 6.015, 7.622], [1.716, 10.437, 1.5], [7.84, 8.433, 9.554], [2.522, 1.48, 8.062], [7.317, 9.04, 1.012], [5.092, 3.821, 10.351], [1.759, 7.478, 0.57], [5.377, 8.492, 5.468], [5.673, 0.827, 4.957], [9.247, 2.403, 7.595], [2.971, 1.732, 4.518], [2.6, 4.585, 2.54], [8.652, 4.617, 5.502], [2.766, 5.111, 10.656], [2.646, 6.832, 8.388], [7.867, 5.899, 10.846], [3.286, 6.239, 5.588], [6.115, 2.139, 7.859], [3.457, 9.465, 7.525]], "O": [[0.29, 2.243, 9.545], [5.239, 3.775, 5.01], [5.069, 5.324, 1.416], [9.596, 7.325, 4.912], [10.453, 9.994, 4.002], [0.081, 9.722, 6.893], [7.76, 4.012, 2.16], [0.579, 4.733, 8.584], [7.551, 2.804, 10.583], [9.478, 7.298, 2.062], [4.715, 2.129, 1.743], [4.301, 9.005, 0.586], [0.433, 4.401, 5.821], [8.131, 10.592, 6.703], [10.918, 5.182, 11.123], [8.467, 5.06, 8.306], [6.665, 6.597, 3.858], [7.023, 0.201, 9.751], [0.636, 7.196, 6.577], [9.542, 0.002, 9.019], [0.94, 7.518, 3.325], [10.581, 4.385, 3.077], [8.6, 0.261, 2.294], [9.001, 1.925, 4.449], [5.178, 7.019, 10.147], [0.296, 1.575, 5.764], [0.469, 1.876, 2.57], [9.848, 1.949, 0.333], [4.249, 10.124, 3.001], [3.92, 7.399, 2.584], [4.577, 0.285, 10.302], [8.223, 7.469, 7.148], [2.54, 2.255, 11.14]], "Y": [[8.696, 5.629, 3.461], [5.987, 9.348, 10.37], [7.74, 0.185, 4.626], [4.042, 2.374, 6.677], [4.491, 5.637, 3.833], [3.793, 0.102, 1.199], [9.403, 2.504, 2.392], [9.668, 3.695, 9.785], [5.858, 8.634, 2.678], [0.957, 0.333, 4.089], [9.363, 9.156, 8.118], [8.672, 0.098, 0.024], [0.696, 1.2, 0.476], [0.591, 5.863, 1.923], [6.933, 4.117, 6.754], [0.187, 0.768, 7.845], [1.406, 3.417, 3.954], [4.098, 10.35, 5.258], [9.855, 5.98, 6.73]]}}, "structure_relaxed_by_dft": {"cubic_cell_side_angstrom": 11.178, "positions_angstrom": {"Hf": [[7.255, 6.58, 8.904], [5.821, 2.0, 9.838], [7.304, 7.885, 5.319], [0.242, 8.469, 4.98], [4.303, 7.47, 6.85], [1.06, 6.206, 9.98], [9.204, 9.399, 2.571], [0.755, 9.18, 11.092], [9.949, 2.998, 5.81], [1.92, 5.489, 6.855], [7.941, 0.896, 7.991], [6.771, 4.468, 0.477], [4.264, 5.314, 9.093], [3.222, 10.98, 8.876], [3.815, 6.987, 0.56], [8.737, 7.794, 0.141], [1.467, 8.614, 8.019], [3.605, 3.808, 0.917], [2.432, 8.86, 2.737], [4.823, 2.187, 3.811], [2.022, 3.166, 9.288]], "N": [[1.455, 10.351, 9.522], [11.172, 7.944, 9.41], [2.017, 9.591, 4.605], [3.199, 4.108, 7.788], [10.068, 9.596, 0.548], [7.654, 9.247, 3.895], [5.681, 6.007, 7.612], [1.714, 10.441, 1.516], [7.849, 8.43, 9.552], [2.531, 1.485, 8.081], [7.345, 9.054, 1.003], [5.095, 3.83, 10.361], [1.78, 7.474, 0.568], [5.392, 8.506, 5.488], [5.708, 0.815, 4.902], [9.24, 2.401, 7.589], [2.989, 1.754, 4.529], [2.607, 4.597, 2.547], [8.652, 4.626, 5.493], [2.754, 5.081, 10.644], [2.638, 6.838, 8.394], [7.863, 5.9, 10.848], [3.282, 6.253, 5.596], [6.101, 2.13, 7.861], [3.452, 9.477, 7.526]], "O": [[0.279, 2.249, 9.56], [5.242, 3.777, 5.02], [5.059, 5.331, 1.41], [9.595, 7.34, 4.899], [10.456, 10.02, 4.03], [0.082, 9.739, 6.903], [7.759, 4.005, 2.161], [0.571, 4.739, 8.587], [7.55, 2.811, 10.577], [9.508, 7.278, 2.042], [4.728, 2.125, 1.746], [4.316, 9.005, 0.594], [0.423, 4.423, 5.82], [8.133, 10.597, 6.71], [10.91, 5.195, 11.136], [8.49, 5.072, 8.308], [6.657, 6.592, 3.853], [7.024, 0.208, 9.761], [0.623, 7.211, 6.589], [9.537, 0.005, 9.026], [0.925, 7.554, 3.323], [10.58, 4.386, 3.079], [8.624, 0.241, 2.307], [9.017, 1.922, 4.462], [5.171, 7.024, 10.134], [0.31, 1.598, 5.776], [0.463, 1.875, 2.576], [9.843, 1.946, 0.342], [4.239, 10.119, 3.001], [3.932, 7.408, 2.592], [4.584, 0.274, 10.316], [8.231, 7.474, 7.149], [2.535, 2.253, 11.158]], "Y": [[8.687, 5.626, 3.454], [6.002, 9.337, 10.375], [7.783, 0.158, 4.617], [4.024, 2.397, 6.679], [4.479, 5.644, 3.839], [3.797, 0.098, 1.205], [9.401, 2.498, 2.4], [9.666, 3.707, 9.801], [5.877, 8.638, 2.673], [0.981, 0.343, 4.108], [9.37, 9.171, 8.116], [8.664, 0.093, 0.041], [0.681, 1.193, 0.486], [0.55, 5.897, 1.935], [6.93, 4.106, 6.741], [0.184, 0.772, 7.856], [1.395, 3.427, 3.947], [4.121, 10.363, 5.269], [9.862, 5.986, 6.725]]}}, "run_times": ["melt and quench on the learned potential PET-MAD-S 1.6 (with VASP's single points, to correct its pressure), 6 runs (98 to 100 atoms): 4,093 to 9,569 s each on 4 vCPUs (AMD EPYC, Intel Xeon).", "r²SCAN+rVV10 relaxation in VASP, 6 runs (98 to 100 atoms): 300 to 795 s each on 16 vCPUs (AMD EPYC, Intel Xeon).", "r²SCAN response to a field in VASP, 4 runs (98 atoms): 2,022 to 2,472 s each on 16 vCPUs (AMD EPYC).", "r²SCAN+rVV10 force constants in VASP, 4 runs (98 atoms): 550 to 705 s each on 16 vCPUs (AMD EPYC).", "r²SCAN+rVV10 elastic constants in VASP, 6 runs (98 to 100 atoms): 993 to 1,551 s each on 16 vCPUs (AMD EPYC).", "HSE06 levels in VASP, 4 runs (98 atoms): 280 to 391 s each on 16 vCPUs (AMD EPYC, Intel Xeon).", "r²SCAN optical spectrum in VASP, 4 runs (98 atoms): 837 to 1,169 s each on 16 vCPUs (AMD EPYC)."]}